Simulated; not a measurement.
{"formula": "Ni3Pt4Sn", "space_group": "I4/mmm", "property": "surface energy and work function", "of": {"face": "(1 0 1)", "termination": "half a plane of Sn, with Pt at 0.50 Å beneath it as cut"}, "method": {"name": "r²SCAN on a slab", "program": "dft", "known_error": "In our r²SCAN tests on four faces of Fe and Ni, work functions were 0.25 to 1.0 eV too low, and Fe's mean surface energy matched measurement; other magnets' are untested."}, "notes": ["The slab was started in the crystal's magnetic order, and no other was tried at the face.", "The surface stress is rough: in our test on one face of a metal, it went from 0.8 to 1.9 N/m with the mesh and the thickness.", "The moments are sizes, for each element's outermost atoms, however deep those lie. Each is within a sphere whose radius is about 0.4 of its atom's shortest bond, so a change in that bond at the face changes the value by that alone.", "The cut leaves half of one plane on each side, and a face that ends in a whole plane can have very different values.", "The slab is bare and stoichiometric. A learned potential (PET-OMat) chose its cut and starting positions, from which r²SCAN relaxed it. A reconstruction may have been missed, and no other thickness was tried.", "The values leave out spin–orbit coupling.", "The remaining notes are on the crystal's structure and ground state.", "r²SCAN can give a metal moments that are too large, or that the real one lacks, and can choose the wrong order."], "values": {"surface_energy_J_per_m2": 1.94, "work_function_eV": 4.81, "tensile_surface_stress_averaged_over_directions_N_per_m": 2.4, "outer_atoms_move_out_from_slab_middle_A": {"Sn": -0.03}, "moment_within_spheres_of_topmost_atoms_μB": {"Ni": 1.08}, "their_moment_within_spheres_in_the_crystal_μB": {"Ni": 0.98}}, "structure": {"cell": {"a": 3.931, "c": 14.657}, "sites": [["Ni", "2a", 0, 0, 0], ["Ni", "4e", 0, 0, 0.2483], ["Pt", "8g", 0, 0.5, 0.1325], ["Sn", "2b", 0, 0, 0.5]], "relaxed_in": "r²SCAN", "starting_structure": "a calculated one from the Alexandria database", "slab": {"atoms": 48, "thickness_A": 11.4, "surface_cell": {"a": 7.86, "b": 7.84, "gamma": 104.5}}}, "ground_state": {"method": "r²SCAN", "program": "dft", "energy_above_hull_meV_per_atom": 27, "magnetic_order": "ferromagnetic"}, "notes_on_the_results": {"notes": ["The cut breaks 20.1 Ni–Pt (2.60 to 2.76 Å), 13.4 Pt–Pt (2.78 Å), 13.4 Pt–Sn (2.76 Å), 6.7 Ni–Ni (2.78 Å) and 6.7 Ni–Sn (2.78 Å) bonds per nm², for the two new faces together.", "Another cut of this face gives 1.99 J/m², as the mean of its two sides.", "Another cut of this face gives 1.88 J/m²."]}, "run_times": {"this_property": ["The learned potential PET-OMat, first guess at the structure, which DFT may not use (8 atoms): 9 s on 4 vCPUs (AMD EPYC).", "The learned potential PET-OMat, screening and relaxations of candidate slabs, 3 runs (at most 96 atoms): from 26 s (1 face) to 3.8 min (14 faces) on 16 vCPUs, summing to 5.0 min.", "r²SCAN relaxation in a fixed cell, 5 runs (spin-polarised, cell with vacuum): from 86 s (32 atoms, 49 k-points, 4 steps) to 13 min (24 atoms, 50 k-points, 6 steps) on 16 vCPUs (Intel Xeon), summing to 33 min.", "r²SCAN single point, 9 runs (spin-polarised): from 3.8 min (32 atoms, 100 k-points, cell with vacuum) to 13 min (48 atoms, 49 k-points, cell with vacuum) on 16 vCPUs (Intel Xeon), summing to 62 min.", "Together these used 27 vCPU-hours.", "These runs were for 5 cuts of its faces together."]}}